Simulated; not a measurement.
{"formula": "KNa2CuF6", "space_group": "P2_1/c", "property": "electric field gradients and quadrupole couplings", "method": {"name": "r²SCAN", "program": "dft", "known_error": "In our tests on 74 crystals, none a known magnet or with a U, 83 quadrupole couplings lay typically 10% from the measured ones, but small ones can be far off, and in four salts with nearly degenerate d orbitals Fe's Mössbauer splittings were mostly 1.6 to 3 times too large."}, "notes": ["The gradients are for atoms at rest. Vzz is the tensor's principal value of largest size. A coupling is the size of eQVzz/h, for the isotope's tabulated quadrupole moment Q (Stone, IAEA, INDC(NDS)-0833, 2021). A site's number counts its element's sites in the structure's order.", "The gradients are those of the magnetic state, whose order, uneven filling of the orbitals or slight distortion can give a site a gradient or an asymmetry that the structure's symmetry forbids. Where it makes a site's atoms differ, the largest is given. An NQR line leaves out the hyperfine field of that order, which would split it.", "The remaining notes are on the crystal's structure and ground state.", "r²SCAN can choose the wrong magnetic order, or give one to a crystal that really has none."], "caution": "The crystal's structure or ground state is in some doubt; see the notes after the results.", "structure": {"cell": {"a": 5.563, "b": 6.081, "c": 9.76, "beta": 123.83}, "sites": [["K", "2a", 0, 0, 0], ["Na", "4e", 0.2126, 0.0253, 0.7161], ["Cu", "2d", 0.5, 0, 0.5], ["F", "4e", 0.1911, 0.1486, 0.483], ["F", "4e", 0.2297, 0.7272, 0.8677], ["F", "4e", 0.4366, 0.1428, 0.3088]], "relaxed_in": "r²SCAN", "starting_structure": "a calculated one from the Alexandria database"}, "values": {"sites": {"K": {"Vzz_1e21_V_per_m2": -4.13, "asymmetry": 0.38, "isotope": "39K", "quadrupole_coupling_size_MHz": 6.02, "highest_NQR_line_MHz": 3.08}, "Na": {"Vzz_1e21_V_per_m2": -0.8, "asymmetry": 0.47, "isotope": "23Na", "quadrupole_coupling_size_MHz": 2.02, "highest_NQR_line_MHz": 1.05}, "Cu": {"Vzz_1e21_V_per_m2": -1.5, "asymmetry": 0.48, "Vzz_axis": "towards a neighbouring F", "isotope": "63Cu", "quadrupole_coupling_size_MHz": 7.96, "highest_NQR_line_MHz": 4.13}, "F1": {"Vzz_1e21_V_per_m2": 11.8, "asymmetry": 0.03}, "F2": {"Vzz_1e21_V_per_m2": 12.0, "asymmetry": 0.1}, "F3": {"Vzz_1e21_V_per_m2": 11.6, "asymmetry": 0.09}}}, "ground_state": {"method": "r²SCAN", "program": "dft", "energy_above_hull_meV_per_atom": 46, "magnetic_order": "ferromagnetic", "kind_of_order_is_decided_in_this_method": false}, "notes_on_the_results": {"notes": ["By Löwdin's projections, Cu's d orbitals hold 8.77 electrons, and dxy + dx²−y² − (dxz + dyz)/2 − dz² is +0.01, with z along the axis of Vzz. These counts move charge from anions to cations, so they compare only between sites with like neighbours, and to about 0.03 electron. A positive imbalance makes Vzz more positive, but uneven p orbitals, which aren't counted, often outweigh it.", "The remaining notes are on the crystal's structure and ground state.", "The magnetic order is undecided, since the lowest states are too close to rank with confidence.", "The gap depends on the order: in r²SCAN and on the same k-points, another state, with opposed spins and no net moment, has a gap that is 0.05 eV wider.", "Without a U, the gap in r²SCAN of a compound with moments on an open d shell can be several times too narrow."]}, "run_times": {"this_property": ["r²SCAN single point with electric field gradients (20 atoms, 160 k-points, spin-polarised): 16 s on 16 vCPUs (AMD EPYC).", "r²SCAN single point (20 atoms, 160 k-points, spin-polarised): 38 s on 16 vCPUs (Intel Xeon).", "Together these used 14 vCPU-minutes."]}}